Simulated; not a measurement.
{"formula": "CaMg3Rh2", "space_group": "P6/mmm", "property": "relaxed structure and formation energy", "method": {"name": "r²SCAN", "program": "dft", "known_error": "On alloys and other crystals with few anions or none in our tests, it missed measured formation enthalpies by 0.05 eV per atom and volumes by 1.5% on average. Its competing phases and elements may have used any of our builds. Put on one zero, their energies agreed within 0.13 meV per atom in nine of ten, but about one magnetic run in fifty ended in another state."}, "notes": ["A learned potential took the relaxation's first steps, and DFT finished it. No distortion of lower symmetry was looked for, except any that an order of spins or orbitals brings, so the crystal may be unstable against one.", "The hull is built from a list of measured and predicted phases of these elements, in the same method. Most of those were relaxed by a learned potential and then loosely by DFT, which in a few left the potential's cell as it was.", "In our tests the cohesive energies of 22 transition metals missed by 0.4 eV per atom on average, and a compound carries its elements' errors in proportion.", "The states at the Fermi level are averaged over about 0.1 eV.", "A label such as Ca1 counts that element's sites, in the structure's order.", "The formation energy is relative to fcc Ca, hcp Mg and fcc Rh.", "Our list of phases has no other structure of this formula, so none was compared."], "values": {"formation_energy_eV_per_atom": -0.368, "energy_above_hull_meV_per_atom": 49, "cohesive_energy_eV_per_atom": 3.38, "band_gap_eV": 0.0, "states_at_fermi_level_per_eV_per_atom": 0.42, "unenhanced_sommerfeld_coefficient_mJ_per_K2_per_mol_of_atoms": 0.99, "density_g_per_cm3": 4.44, "volume_Å3_per_atom": 19.87, "magnetic_order": "none", "dimensions_of_bonding": 3, "is_polar": false, "nearest_neighbours_Å": {"Mg–Rh": 2.64, "Ca–Rh": 3.12}, "neighbours": {"Ca1": "6 Rh at 3.12 Å and 12 Mg at 3.57 Å", "Ca2": "6 Rh at 3.34 Å and 12 Mg (6 at 3.51 and 6 at 3.55 Å)", "Mg1": "4 Rh at 2.72 Å, 4 Mg at 2.96 Å and 4 Ca at 3.55 Å", "Mg2": "4 Rh at 2.64 Å, 4 Mg (2 at 2.87 and 2 at 2.96 Å) and 4 Ca (2 at 3.51 and 2 at 3.57 Å)", "Rh": "6 Mg (4 at 2.64 and 2 at 2.72 Å), 2 Rh at 3.12 Å and 3 Ca (1 at 3.12 and 2 at 3.34 Å)"}, "lowest_mixture_of_other_formulas": [{"formula": "Mg2Rh", "space_group": "I4/mmm", "share_of_atoms": 0.5, "formation_energy_eV_per_atom": -0.429, "structure_is_from": "the Materials Project"}, {"formula": "Ca2MgRh2", "space_group": "Immm", "share_of_atoms": 0.278, "formation_energy_eV_per_atom": -0.423, "structure_is_from": "OQMD"}, {"formula": "CaMg2Rh", "space_group": "Pnma", "share_of_atoms": 0.222, "formation_energy_eV_per_atom": -0.385, "structure_is_by_analogy": true}], "energy_above_that_mixture_meV_per_atom": 49}, "structure": {"cell": {"a": 9.859, "c": 4.248}, "sites": [["Ca", "1a", 0, 0, 0], ["Ca", "2d", "1/3", "2/3", 0.5], ["Mg", "3f", 0.5, 0, 0], ["Mg", "6k", 0.2908, 0, 0.5], ["Rh", "6l", 0.1828, 0.3656, 0]], "relaxed_in": "r²SCAN", "before_relaxation": {"source": "a calculated one from the Alexandria database", "space_group": "P6/mmm", "cell": {"a": 9.912, "c": 4.273}, "sites": [["Ca", "1a", 0, 0, 0], ["Ca", "2d", "1/3", "2/3", 0.5], ["Mg", "3f", 0.5, 0, 0], ["Mg", "6k", 0.291, 0, 0.5], ["Rh", "6l", 0.1843, 0.3686, 0]]}}, "notes_on_the_results": {"notes": ["No lower state came from starting with parallel or opposed spins."]}, "run_times": {"relaxation_and_ground_state": ["The learned potential PET-MAD, first guess at the structure, which DFT may not use (18 atoms): 13 s on 4 vCPUs (Intel Xeon).", "r²SCAN single point, 7 runs (18 atoms): from 29 s (128 k-points, light settings) to 99 s (128 k-points, spin-polarised, light settings) on 4 vCPUs (Intel Xeon), summing to 7.0 min.", "r²SCAN single point, 4 runs (spin-polarised, light settings): from 13 s (36 atoms, 4×4×4 k-mesh) to 31 s (36 atoms, 64 k-points) on 16 vCPUs, summing to 83 s.", "r²SCAN relaxation, 2 runs (18 atoms): 11 s (144 k-points, 7 steps) and 16 s (300 k-points, 5 steps) on 16 vCPUs (AMD EPYC).", "r²SCAN single point with band energies (18 atoms, 144 k-points, bands at 92 k-points): 20 s on 16 vCPUs (AMD EPYC).", "Together these used 64 vCPU-minutes."]}}